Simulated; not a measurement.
{"formula": "C2H3Cl3GaN", "space_group": "Pnma", "property": "phonon spectrum", "method": {"name": "harmonic phonons by finite displacements in r²SCAN+rVV10", "program": "Our DFT code for the forces and phonopy 4.13 for the interpolation, with our own scripts for the force constants and sums", "known_error": "In our tests of r²SCAN, 11 of 136 crystals with a measured structure had an imaginary mode, and in 7 crystals whose lowest mode was at 20i to 73i cm⁻¹, VASP's lay within 9 cm⁻¹ of it."}, "notes": ["The force constants are from frozen waves at 8 distinct wavevectors, on a superlattice that is at least 14 Å across.", "The LO–TO splitting is from Born charges and ε∞ found by perturbation theory in our DFT code with r²SCAN.", "The zone's boundary is listed only where a wave doubles the cell.", "The low modes, which move whole molecules or free atoms against one another, weren't tested against measurement.", "The dispersion's lines are in the reciprocal axes of the conventional cell, and run from Γ up to the wave that doubles the primitive cell. A point with * is interpolated, which is least sure for the lowest branches, and can make a real mode imaginary. At ζ = 0 the longitudinal modes have their shift for that direction. Only the lowest and the highest modes are listed, and … stands for the rest.", "A negative frequency is an imaginary one.", "Wavevectors q are in the reciprocal axes of the conventional cell.", "The remaining notes are on the crystal's structure and ground state.", "In a crystal of molecules, the gap in r²SCAN+rVV10 was typically 35 to 45% narrower than by G₀W₀ in our tests."], "caution": "Some of these results are doubtful; see the notes after them.", "structure": {"cell": {"a": 9.061, "b": 7.246, "c": 10.917}, "sites": [["Ga", "4c", 0.0881, 0.25, 0.1454], ["C", "4c", 0.149, 0.25, 0.5512], ["C", "4c", 0.287, 0.25, 0.4884], ["N", "4c", 0.3983, 0.25, 0.4382], ["H", "4c", 0.0595, 0.25, 0.4842], ["H", "8d", 0.1419, 0.127, 0.6087], ["Cl", "4c", 0.2501, 0.25, 1.001], ["Cl", "8d", 0.0923, 0.0016, 0.2534]], "relaxed_in": "r²SCAN+rVV10", "starting_structure": "a measured one from the Crystallography Open Database"}, "values": {"has_imaginary_modes": true, "most_imaginary_frequency_cm-1": -113, "most_imaginary_at": "Γ", "highest_frequency_cm-1": 3116, "optical_frequencies_at_gamma_cm-1": [-113, -111, -92, -83, 18, 27, 34, 35, 39, 40, 43, 44, 45, 47, 49, 51, 58, 59, 61, 61, 62, 64, 64, 66, 69, 91, 91, 99, 99, 101, 101, 103, 105, 127, 129, 129, 131, 131, 133, 134, 135, 136, 140, 144, 148, 185, 189, 193, 194, 194, 195, 196, 200, 325, 325, 327, 339, 368, 368, 370, 372, 395, 396, 396, 396, 397, 397, 397, 398, 402, 404, 404, 404, 406, 407, 416, 418, 1002, 1002, 1002, 1002, 1020, 1020, 1020, 1021, 1022, 1024, 1025, 1027, 1363, 1364, 1366, 1375, 1408, 1408, 1413, 1413, 1417, 1419, 1419, 1423, 2367, 2368, 2370, 2371, 3028, 3028, 3028, 3028, 3114, 3114, 3114, 3115, 3115, 3115, 3115, 3116], "frequencies_at_zone_boundary_cm-1": {"q = (1/2, 0, 1/2)": [-112, -112, -88, -88, 22, 22, 24, 24, 28, 28, 31, 31, 49, 49, 50, 50, 56, 56, 59, 59, 60, 60, 64, 64, 64, 64, 67, 67, 93, 93, 99, 99, 100, 100, 101, 101, 130, 130, 131, 131, 132, 132, 133, 133, 140, 140, 143, 143, 187, 187, 191, 191, 194, 194, 198, 198, 325, 325, 330, 330, 370, 370, 371, 371, 396, 396, 397, 397, 398, 398, 398, 398, 405, 405, 405, 405, 407, 407, 418, 418, 1002, 1002, 1003, 1003, 1020, 1020, 1021, 1021, 1025, 1025, 1025, 1025, 1365, 1365, 1371, 1371, 1408, 1408, 1413, 1413, 1418, 1418, 1421, 1421, 2370, 2370, 2372, 2372, 3028, 3028, 3029, 3029, 3114, 3114, 3114, 3114, 3115, 3115, 3115, 3115], "q = (1/2, 0, 0)": [-111, -111, -88, -88, 25, 25, 36, 36, 39, 39, 42, 42, 46, 46, 46, 46, 54, 54, 54, 54, 58, 58, 60, 60, 63, 63, 65, 65, 93, 93, 96, 96, 102, 102, 103, 103, 128, 128, 131, 131, 133, 133, 134, 134, 138, 138, 148, 148, 187, 187, 191, 191, 194, 194, 197, 197, 324, 324, 333, 333, 368, 368, 375, 375, 396, 396, 398, 398, 398, 398, 398, 398, 402, 402, 404, 404, 406, 406, 419, 419, 1002, 1002, 1003, 1003, 1020, 1020, 1021, 1021, 1024, 1024, 1026, 1026, 1364, 1364, 1371, 1371, 1408, 1408, 1413, 1413, 1418, 1418, 1421, 1421, 2368, 2368, 2375, 2375, 3028, 3028, 3029, 3029, 3114, 3114, 3114, 3114, 3115, 3115, 3115, 3115], "q = (0, 0, 1/2)": [-111, -111, -87, -87, 27, 27, 29, 29, 35, 35, 36, 36, 41, 41, 46, 46, 46, 46, 52, 52, 54, 54, 60, 60, 61, 61, 64, 64, 93, 93, 98, 98, 102, 102, 105, 105, 128, 128, 133, 133, 134, 134, 136, 136, 138, 138, 146, 146, 187, 187, 194, 194, 195, 195, 200, 200, 325, 325, 334, 334, 369, 369, 370, 370, 396, 396, 396, 396, 397, 397, 397, 397, 404, 404, 406, 406, 408, 408, 421, 421, 1002, 1002, 1002, 1002, 1020, 1020, 1021, 1021, 1024, 1024, 1025, 1025, 1364, 1364, 1371, 1371, 1408, 1408, 1413, 1413, 1418, 1418, 1421, 1421, 2369, 2369, 2370, 2370, 3028, 3028, 3028, 3028, 3114, 3114, 3114, 3114, 3115, 3115, 3116, 3116], "q = (0, 1/2, 0)": [-97, -97, -95, -95, 30, 30, 35, 35, 38, 38, 46, 46, 46, 46, 47, 47, 50, 50, 54, 54, 55, 55, 56, 56, 56, 56, 65, 65, 93, 93, 101, 101, 106, 106, 110, 110, 127, 127, 129, 129, 130, 130, 132, 132, 138, 138, 143, 143, 189, 189, 192, 192, 197, 197, 199, 199, 325, 325, 330, 330, 367, 367, 368, 368, 396, 396, 396, 396, 397, 397, 398, 398, 403, 403, 405, 405, 413, 413, 426, 426, 1002, 1002, 1002, 1002, 1021, 1021, 1023, 1023, 1024, 1024, 1025, 1025, 1364, 1364, 1367, 1367, 1411, 1411, 1412, 1412, 1417, 1417, 1418, 1418, 2369, 2369, 2369, 2369, 3028, 3028, 3028, 3028, 3114, 3114, 3114, 3114, 3115, 3115, 3116, 3116], "q = (0, 1/2, 1/2)": [-97, -97, -95, -95, 30, 30, 31, 31, 31, 31, 37, 37, 38, 38, 44, 44, 55, 55, 58, 58, 58, 58, 61, 61, 62, 62, 67, 67, 96, 96, 97, 97, 108, 108, 110, 110, 126, 126, 127, 127, 131, 131, 132, 132, 137, 137, 145, 145, 189, 189, 190, 190, 197, 197, 200, 200, 326, 326, 329, 329, 367, 367, 368, 368, 396, 396, 397, 397, 397, 397, 398, 398, 403, 403, 404, 404, 412, 412, 427, 427, 1002, 1002, 1002, 1002, 1021, 1021, 1022, 1022, 1025, 1025, 1025, 1025, 1365, 1365, 1366, 1366, 1410, 1410, 1413, 1413, 1417, 1417, 1418, 1418, 2368, 2368, 2369, 2369, 3028, 3028, 3028, 3028, 3114, 3114, 3114, 3114, 3115, 3115, 3116, 3116], "q = (1/2, 1/2, 1/2)": [-97, -97, -97, -97, 38, 38, 38, 38, 45, 45, 45, 45, 50, 50, 50, 50, 54, 54, 54, 54, 58, 58, 58, 58, 62, 62, 62, 62, 100, 100, 100, 100, 103, 103, 103, 103, 128, 128, 128, 128, 130, 130, 130, 130, 141, 141, 141, 141, 189, 189, 189, 189, 196, 196, 196, 196, 326, 326, 326, 326, 368, 368, 368, 368, 397, 397, 397, 397, 398, 398, 398, 398, 403, 403, 403, 403, 419, 419, 419, 419, 1002, 1002, 1002, 1002, 1022, 1022, 1022, 1022, 1025, 1025, 1025, 1025, 1365, 1365, 1365, 1365, 1412, 1412, 1412, 1412, 1418, 1418, 1418, 1418, 2370, 2370, 2370, 2370, 3028, 3028, 3028, 3028, 3114, 3114, 3114, 3114, 3115, 3115, 3115, 3115], "q = (1/2, 1/2, 0)": [-96, -96, -96, -96, 36, 36, 36, 36, 40, 40, 40, 40, 51, 51, 51, 51, 55, 55, 55, 55, 60, 60, 60, 60, 63, 63, 63, 63, 100, 100, 100, 100, 104, 104, 104, 104, 127, 127, 127, 127, 130, 130, 130, 130, 141, 141, 141, 141, 189, 189, 189, 189, 197, 197, 197, 197, 326, 326, 326, 326, 368, 368, 368, 368, 397, 397, 397, 397, 398, 398, 398, 398, 404, 404, 404, 404, 418, 418, 418, 418, 1002, 1002, 1002, 1002, 1022, 1022, 1022, 1022, 1024, 1024, 1024, 1024, 1365, 1365, 1365, 1365, 1412, 1412, 1412, 1412, 1417, 1417, 1417, 1417, 2370, 2370, 2370, 2370, 3028, 3028, 3028, 3028, 3114, 3114, 3114, 3114, 3115, 3115, 3115, 3115]}, "dispersion_cm-1": {"(ζ, 0, 0)": {"ζ = 0": [-113, -111, -92, -83, 0, 0, 0, 18, 27, 34, 35, 39, 40, 43, 44, 45, 47, "…", 3115, 3115, 3115, 3115, 3116], "ζ = 1/4*": [-112, -111, -91, -84, 13, 20, 28, 28, 32, 36, 39, 40, 44, 45, 46, "…", 3114, 3114, 3115, 3115, 3115, 3115, 3116], "ζ = 1/2": [-111, -111, -88, -88, 25, 25, 36, 36, 39, 39, 42, 42, 46, 46, 46, 46, 54, 54, 54, 54, 58, 58, 60, 60, 63, 63, 65, 65, 93, 93, "…", 3029, 3029, 3114, 3114, 3114, 3114, 3115, 3115, 3115, 3115]}, "(0, ζ, 0)": {"ζ = 0": [-113, -111, -92, -83, 0, 0, 0, 18, 27, 34, 35, 39, 40, 43, 44, 45, 47, "…", 3114, 3114, 3115, 3115, 3115, 3116, 3116], "ζ = 1/4*": [-108, -106, -93, -85, 17, 22, 25, 30, 32, 35, 40, 45, 45, 46, 47, "…", 3028, 3114, 3114, 3114, 3115, 3115, 3115, 3116, 3116], "ζ = 1/2": [-97, -97, -95, -95, 30, 30, 35, 35, 38, 38, 46, 46, 46, 46, 47, 47, 50, 50, 54, 54, 55, 55, 56, 56, 56, 56, 65, 65, 93, 93, "…", 3028, 3028, 3114, 3114, 3115, 3115, 3115, 3115, 3116, 3116]}, "(0, 0, ζ)": {"ζ = 0": [-113, -111, -92, -83, 0, 0, 0, 18, 27, 34, 35, 39, 40, 43, 44, 45, 47, "…", 3115, 3115, 3115, 3116, 3116], "ζ = 1/4*": [-112, -110, -91, -84, 14, 17, 22, 26, 31, 34, 35, 35, 38, 43, 45, "…", 3114, 3114, 3114, 3115, 3115, 3116, 3116], "ζ = 1/2": [-111, -111, -87, -87, 27, 27, 29, 29, 35, 35, 36, 36, 41, 41, 46, 46, 46, 46, 52, 52, 54, 54, 60, 60, 61, 61, 64, 64, 93, 93, "…", 3028, 3028, 3114, 3114, 3114, 3114, 3115, 3115, 3116, 3116]}}, "density_of_states": {"bin_width_cm-1": 200, "percent_of_modes": [43, 13, 7, 0, 0, 10, 3, 7, 0, 0, 0, 3, 0, 0, 0, 10], "percent_imaginary": 3.3}, "mean_frequency_cm-1": null, "zero_point_energy_meV_per_atom": null, "vibrational_entropy_J_per_K_mol_atoms": null, "isochoric_heat_capacity_J_per_K_mol_atoms": null}, "ground_state": {"method": "r²SCAN+rVV10", "program": "our DFT code", "energy_above_hull_meV_per_atom": 200, "magnetic_order": "none"}, "notes_on_the_results": {"notes": ["There are imaginary modes at 8 of the 8 wavevectors that were calculated. The lowest calculated mode is 113i cm⁻¹ at Γ. It has 94% of its kinetic energy on H. H moves furthest. So the crystal would distort at 0 K, unless zero-point motion prevents it. Heat can make such a structure stable, which harmonic phonons can't show.", "The optical frequencies at Γ are without the shift of the longitudinal modes, which takes none above the highest.", "The sums over the modes don't count as values, since they need every mode to be real. With every imaginary mode, which is 3.3% of all, taken as a real one of the same size, the sums over the zone give a mean frequency of 752 cm⁻¹, a zero-point energy of 139.9 meV per atom, and at 298 K an entropy of 25.0 and a heat capacity of 15.7 J/(K·mol of atoms). The lowest gap in the spectrum runs from 69 to 91 cm⁻¹."]}, "run_times": {"this_property": ["Our DFT code, r²SCAN+rVV10 single point (40 atoms, 16 k-points): 35 s on 4 vCPUs (Intel Xeon).", "Our DFT code, r²SCAN+rVV10 single point, 150 runs: from 8 s (40 atoms, 16 k-points) to 56 s (80 atoms, 8 k-points) on 16 vCPUs, summing to 51 min.", "Our DFT code, r²SCAN DFPT permittivity and Born charges with their ground state (40 atoms, 16 k-points, further k-points of its own for the field's response): 33 s on 16 vCPUs (Intel Xeon).", "phonopy, phonon spectrum and thermal properties from given force constants (40 atoms): 26 s on 4 vCPUs (Intel Xeon).", "phonopy, phonon density of states from given force constants (40 atoms): 3 s on 4 vCPUs (Intel Xeon).", "phonopy, phonon dispersion from given force constants (40 atoms): 3 s on 4 vCPUs (Intel Xeon).", "Together these used 14 vCPU-hours."]}}